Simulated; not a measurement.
{"step": "HCHO* → HCO* + H*", "covered_by": "(EtCp)*, 3 in the cell, or 1.9 a nm²", "abbreviations": {"EtCp": "ethylcyclopentadienyl, C7H9"}, "face": "Ir(111)", "about": "Part of a network of reactions for the thermal atomic layer deposition of Ir on itself. The slab was cut from the crystal at rev-vdW-DF2's lattice (a = 3.859 Å), and is 11.1 Å thick, with its lowest 67% of atoms held. In rev-vdW-DF2's tests of this slab with Cl, CO and an adatom, a finer k-mesh than the energies' moved an energy of adsorption by up to 0.02 eV (1.0%), a wider cell (where the site was the same) by 0.05 eV (2.3%), and more held layers by 0.06 eV (2.9%), where the percentages are of those energies' mean size.", "method": "Plane-wave PAW DFT in our DFT code. rev-vdW-DF2 made the structures and vibrations, from starts that learned potentials proposed, and r²SCAN+rVV10, optB88-vdW and RPBE are single points on those structures. optB88-vdW is close kin to rev-vdW-DF2, so their agreement shows little. RPBE has no dispersion, so it binds large fragments too weakly, to the slab and to each other. A star marks what is adsorbed. Energies are electronic, with no zero-point energy unless they say so. PET-MAD ran with D3 dispersion. The slab is Ir150, with its lowest 100 atoms held, in a cell of 1.61 nm² by 30 Å, with a dipole correction. Its k-mesh is 2×2 shifted for structures and 3×3 shifted for energies, which are extrapolated from a Gaussian smearing of 0.2 eV. Each energy had a search for lower electronic states. rev-vdW-DF2's also tested for a magnet, and the other methods have spin only where it found one. In a bond or a structure the slab's atoms are marked (s) and the layer's (l), and z is from the slab's highest atom under the layer alone. Atoms count as bonded within 1.22 times the sum of their covalent radii plus 0.1 Å, and hollows of different stacking aren't told apart. Wavenumbers are with the slab held still, so by the reduced mass the stretch of a bond to one of its atoms is too low, by up to about half where that atom is much the lighter. The layer is held still too, so the stretch of a heavy atom's bond to one of its light atoms can be several times too low. The layer's copies are spectators, and whatever the equation names is added to them. Every structure has that same count, which stay whole on the slab but are arranged anew, and its energy is taken against the layer alone, as its own search arranged it, which needn't be the lowest way. What is added can squeeze the spectators into the rest of a small cell, which can cost more than on a wide face at this coverage. Only a metal atom that is added, bare or in a complex, may bond to spectators, and not if one of its ligands is their like. Any other bond to one counts as another species, and so as another step. Whether such a layer would form, or last at a process's temperature, isn't tested here. Each reactant and product is at its lowest found, in a cell of its own with the whole layer.", "the_layer_alone_in_rev-vdW-DF2": {"copies_by_their_bonds": {"C to 1 Ir (×5)": 3}}, "search": "The learned potential PET-MAD began 18 scans and 40 guesses with the bonds half made, tried tops in 64 further arrangements of the spectators, and refined the lowest. DFT tried 3 of its lowest paths, and a lower one may exist. Moves between sites, of the spectators too, are taken to be faster than the step.", "known_errors": ["Against 15 barriers of small molecules on Ru, Rh, Ir and NiAl, derived from measurements (three are those of functionals that match molecular beams, one of them RPBE), the mean absolute error was 0.41 eV (46% of the mean size) in rev-vdW-DF2, 0.50 (55%) in r²SCAN+rVV10, 0.35 (39%) in optB88-vdW and 0.16 (18%) in RPBE. On average rev-vdW-DF2 put the 7 from the gas 0.56 eV (77%) too low, the 5 splittings on the surface 0.29 eV (31%) too low and the 3 recombinations 0.28 eV (22%) too high. In rev-vdW-DF2, 29 differences between them of over 0.2 eV (0.87 on average) were 58% off, and 86% had the right sign. So rev-vdW-DF2 missed our pass mark (0.2 eV and 25%, with differences under 50% off and 85% right in sign). RPBE met it. Trends between faces are barely tested. No measured case had a halogen, a precursor or a large ligand, or was on Mo or a silicide.", "That check is of clean faces. Among spectators only two values were checked, water's binding among O on Ru and CO's barrier to burning among O on Rh (with 0.44 of a layer, against the measured 0.5), and the mean absolute error was 0.18 eV (20% of the mean size) in rev-vdW-DF2, 0.33 (37%) in r²SCAN+rVV10, 0.18 (21%) in optB88-vdW and 0.27 (30%) in RPBE. These are too few for a pass.", "A lower arrangement may exist. A fragment that is no step's reactant has seldom had such a start.", "Of 161 random states and tops on covered faces, a search twice as long from another seed found one lower by over 0.1 eV for 29 (18%), by 1.12 eV at most, and only a higher one for 25. It found one for 1 of the 2 that had none.", "In 14 random cases with no spin in the narrower cells, VASP's r²SCAN+rVV10 gave the saddles' heights over their two ends within 0.008 eV of this program's on average (1.0% of their mean size), and 0.04 eV at worst."], "outcome": "The top is a saddle that was converged on DFT's forces, with a negative curvature along its mode. DFT relaxations from its two sides gave the structures before and after it. Those could stop at 0.05 eV/Å, so either may be a shelf and no true minimum. The saddle's mode hardly changes the reacting C–H distance, so it's mainly another motion, such as a turn, a slide or an approach to the slab.", "top_above_the_reactants_eV": {"covered": {"rev-vdW-DF2": 0.13, "r²SCAN+rVV10": 0.13, "optB88-vdW": 0.16}, "clean": {"rev-vdW-DF2": 0.18, "r²SCAN+rVV10": 0.21, "optB88-vdW": 0.2, "RPBE": 0.14}}, "top_above_the_free_molecule_eV": {"covered": {"rev-vdW-DF2": -0.88, "r²SCAN+rVV10": -1.13, "optB88-vdW": -0.83, "RPBE": 0.18, "range": "1.31 eV, 174% of their mean size (0.30 eV without RPBE)", "signs": "differ, but only by RPBE's"}, "clean": {"rev-vdW-DF2": -0.89, "r²SCAN+rVV10": -1.12, "optB88-vdW": -0.83, "RPBE": -0.12}}, "top_above_the_products_eV": {"covered": {"rev-vdW-DF2": 0.56, "r²SCAN+rVV10": 0.59, "optB88-vdW": 0.61, "RPBE": 1.2, "range": "0.64 eV, 86% of their mean size (0.05 eV without RPBE)"}, "clean": {"rev-vdW-DF2": 0.81, "r²SCAN+rVV10": 0.92, "optB88-vdW": 0.81, "RPBE": 0.83}}, "reaction_energy_eV": {"covered": {"rev-vdW-DF2": -0.43, "r²SCAN+rVV10": -0.46, "optB88-vdW": -0.45, "signs": "agree"}, "clean": {"rev-vdW-DF2": -0.62, "r²SCAN+rVV10": -0.71, "optB88-vdW": -0.61, "RPBE": -0.69}}, "rise_of_the_top_from_the_clean_face_eV": {"rev-vdW-DF2": 0.01, "r²SCAN+rVV10": -0.01, "optB88-vdW": 0.0, "RPBE": 0.31, "range": "0.32 eV, of values near zero (0.02 eV without RPBE)", "signs": "too near zero to tell"}, "rates": {"about": "By transition-state theory, at kT/h over the highest in free energy of the top and the two sides, with no tunnelling, diffusion or count of equivalent paths. Where two fragments meet, a constant is per site, and is to be multiplied by both coverages. The adsorbate's atoms vibrate harmonically on a rigid slab, with imaginary modes and those under 50 cm⁻¹ raised to that, which understates the entropy of what is loosely bound. They leave out the layer's own vibrations and the entropy of its arrangements.", "°C": [200, 300, 400], "forward": {"rev-vdW-DF2_zero_point_change_to_the_top_eV": -0.09, "rev-vdW-DF2_prefactor_over_the_top_at_300_°C_per_s": "5.3e+12", "log10_rate_constant_per_s": {"rev-vdW-DF2": [12.2, 12.4, 12.4], "r²SCAN+rVV10": [12.2, 12.3, 12.4], "optB88-vdW": [11.9, 12.1, 12.2], "RPBE": [11.5, 11.7, 11.9], "range": [0.7, 0.7, 0.5], "range_without_RPBE": [0.3, 0.3, 0.2]}}, "backward": {"rev-vdW-DF2_zero_point_change_to_the_top_eV": 0.04, "rev-vdW-DF2_prefactor_over_the_top_at_300_°C_per_s": "2.1e+12", "log10_rate_constant_per_s": {"rev-vdW-DF2": [5.9, 7.0, 7.8], "r²SCAN+rVV10": [5.7, 6.8, 7.6], "optB88-vdW": [5.4, 6.6, 7.4], "RPBE": [-0.8, 1.4, 3.0], "range": [6.7, 5.6, 4.8], "range_without_RPBE": [0.5, 0.4, 0.4]}}, "from_the_gas": {"about": "Of an ideal gas that is trapped at every collision, and then either leaves or takes this step, on 15 sites a nm². It assumes a free way to where the path begins, which may be a ready hole in the layer, so the real chance may be orders of magnitude lower.", "collisions_per_site_and_s_at_10_Pa": [15000.0, 13000.0, 12000.0], "log10_chance_per_collision_if_the_way_in_is_free": {"rev-vdW-DF2": [0.0, 0.0, 0.0], "r²SCAN+rVV10": [0.0, 0.0, 0.0], "optB88-vdW": [0.0, 0.0, 0.0], "RPBE": [-6.7, -6.3, -6.0], "range": [6.7, 6.3, 6.0], "range_without_RPBE": [0.0, 0.0, 0.0]}}}, "in_rev-vdW-DF2": {"apart": {"HCHO*": "C to 1 Ir; O to 2 Ir", "HCO*": "C to 1 Ir; O to 1 Ir", "H*": "H to 1 Ir"}, "along_the_path": {"before": {"eV_against_the_top_on_the_structures_mesh": -0.08, "parting_C1–H2_Å": 1.11, "bonded": "C to 1 Ir; O to 1 Ir"}, "top": {"eV_against_the_top_on_the_structures_mesh": 0.0, "parting_C1–H2_Å": 1.18, "bonded": "C to 1 Ir; O to 1 Ir"}, "after": {"eV_against_the_top_on_the_structures_mesh": -0.58, "parting_C1–H2_Å": 2.63, "bonded": "C to 1 Ir; H to 1 Ir; O to 1 Ir"}}, "at_the_top": {"bonds_to_the_slab_Å": {"C1–Ir(s)": [2.12], "O4–Ir(s)": [2.06]}, "own_bonds_Å": {"C1–H2": 1.18, "C1–H3": 1.11, "C1–O4": 1.36}, "bader_charge_e": -0.52, "bader_charges_e": {"C1": 0.46, "H2": -0.03, "H3": 0.03, "O4": -0.98}, "work_function_eV": {"the_layer_alone": 3.85, "with_it": 3.96}, "wavenumbers_cm-1": "145i 222 266 401 435 566 991 1085 1140 1334 2083 2854", "to_the_nearest_spectators_Å": ["H2–H(l) 2.20", "O4–H(l) 2.31", "C1–H(l) 3.03"], "structure_Å": "C1 0.00 0.00 1.70; H2 -0.95 -0.70 1.67; H3 -0.15 0.68 2.56; O4 1.11 -0.77 1.78; Ir(s) -0.03 1.07 -0.13; Ir(s) 1.39 -1.25 -0.21; H(l) -3.00 -0.58 2.43; H(l) 1.61 -2.95 2.36; H(l) 2.04 2.15 2.32"}}, "notes": ["Some of the clean face's values are from a cell of another width.", "On the clean face, the saddle's mode hardly changes the reacting C–H distance, so it's mainly another motion, such as a turn, a slide or an approach to the slab."], "doubts": ["The barrier to getting through the layer from the gas has no estimate here, and may be what limits this step.", "Some of these results are doubtful; see the notes after them."], "notes_on_the_results": {"doubts": ["In rev-vdW-DF2 1 of 3 starts of HCHO* on the clean face didn't stay as they were. The lowest of those became HCO* + H*, 0.55 eV below the given state, which may be short-lived."]}, "run_times": ["a search for a fragment's layers with the learned potential PET-MAD (262 atoms): 4,219 s on 16 vCPUs (AMD EPYC).", "anneals by molecular dynamics, and relaxations with a learned potential, and not DFT (198 atoms): 129 s on one shared H100.", "relaxations with a learned potential, and not DFT (198 atoms): 2 s on one shared H100.", "rev-vdW-DF2 relaxation of a slab in our DFT code, 4 runs (198 atoms): 288 to 540 s each on 16 vCPUs (AMD EPYC).", "a run of our DFT code that needed more memory, 2 runs (198 atoms): 354 to 375 s each on 16 vCPUs (AMD EPYC).", "rev-vdW-DF2 single point on a slab in our DFT code, with a search for lower electronic states, 3 runs (198 to 202 atoms): 708 to 1,034 s each on 32 vCPUs (AMD EPYC).", "a search for a fragment's poses with the learned potential PET-MAD (154 atoms): 419 s on 16 vCPUs (AMD EPYC).", "a search for a step's saddles with the learned potential PET-MAD, 2 runs (154 to 202 atoms): 1,771 to 2,376 s each on 16 vCPUs (AMD EPYC, Intel Xeon).", "a search for a fragment's poses among spectators with the learned potential PET-MAD (202 atoms): 968 s on 16 vCPUs (Intel Xeon).", "rev-vdW-DF2 search for a saddle and its ends in our DFT code, with the learned potential PET-MAD choosing the steps (202 atoms): 3,435 s on 16 vCPUs (Intel Xeon).", "r²SCAN+rVV10 single point on a slab in our DFT code, with a search for lower electronic states (198 atoms): 1,107 s on 16 vCPUs (AMD EPYC).", "optB88-vdW single point on a slab in our DFT code, with a search for lower electronic states (198 atoms): 340 s on 16 vCPUs (AMD EPYC).", "RPBE single point on a slab in our DFT code, with a search for lower electronic states (198 atoms): 311 s on 16 vCPUs (AMD EPYC).", "rev-vdW-DF2 single point on a slab in our DFT code, with a search for lower electronic states (198 atoms): 130 s on 16 vCPUs (AMD EPYC).", "r²SCAN+rVV10 single point on a slab in our DFT code, with a search for lower electronic states (202 atoms): 1,162 s on 32 vCPUs (Intel Xeon).", "optB88-vdW single point on a slab in our DFT code, with a search for lower electronic states (202 atoms): 146 s on 32 vCPUs (AMD EPYC).", "RPBE single point on a slab in our DFT code, with a search for lower electronic states (202 atoms): 138 s on 32 vCPUs (Intel Xeon).", "rev-vdW-DF2 force constants of an adsorbate by finite differences in our DFT code (202 atoms): 1,694 s on 16 vCPUs (Intel Xeon)."]}